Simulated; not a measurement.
{"formula": "CsK2Mn3(P2O7)2Cl", "space_group": "P2/c", "property": "band gap and magnetic moments under pressure", "method": {"name": "r²SCAN+U (U = 1.7 eV on Mn), from cells of slightly less and more volume with the shape and atoms relaxed, at 0 K", "program": "dft", "known_error": "In our tests of r²SCAN on nine mostly stiff crystals without moments, the gap's dE/d ln V was on average 1.0 eV from the measured one and its dE/dP 7 meV per GPa, though a soft crystal's error per GPa can be many times that, and those tests say nothing of a magnet's slopes."}, "notes": ["The remaining notes are on the crystal's structure and ground state.", "In our tests on oxides of divalent Mn or Ni, the gap in r²SCAN with a U was mostly too narrow, by up to 1.8 eV.", "r²SCAN+U can choose the wrong magnetic order, or give one to a crystal that really has none."], "values": {"gap_slope_with_pressure_meV_per_GPa": -40.3, "gap_slope_with_log_volume_eV": 1.73, "least_direct_gap_slope_with_log_volume_eV": 1.56, "log_moment_slope_with_log_volume": 0.02, "hydrostatic_bulk_modulus_GPa": 43.0}, "structure": {"cell": {"a": 7.619, "b": 5.386, "c": 18.998, "beta": 100.96}, "sites": [["Cs", "2e", 0, 0.2037, 0.25], ["K", "4g", 0.4152, 0.223, 0.0849], ["Mn", "2f", 0.5, 0.7171, 0.25], ["Mn", "4g", 0.1085, 0.2127, 0.4603], ["P", "4g", 0.0947, 0.3104, 0.6267], ["P", "4g", 0.2905, 0.2822, 0.9014], ["O", "4g", 0.0907, 0.118, 0.5661], ["O", "4g", 0.0958, 0.2806, 0.8474], ["O", "4g", 0.0984, 0.426, 0.0979], ["O", "4g", 0.2291, 0.2568, 0.6932], ["O", "4g", 0.29, 0.4977, 0.4515], ["O", "4g", 0.3003, 0.0368, 0.9419], ["O", "4g", 0.427, 0.3017, 0.854], ["Cl", "2f", 0.5, 0.2193, 0.25]], "relaxed_in": "r²SCAN+U (U = 1.7 eV on Mn)", "starting_structure": "a measured one from the Crystallography Open Database"}, "ground_state": {"method": "r²SCAN+U", "program": "dft", "energy_above_hull_meV_per_atom": 0, "band_gap_eV": 4.11, "magnetic_order": "antiferromagnetic"}, "notes_on_the_results": {"notes": ["With 2% less and more volume (steps of 0.02 in ln V), and the shape and atoms relaxed, in the same magnetic order, the pressure changes by +0.90 and −0.82 GPa, which is a bulk modulus of 43.0 GPa. Each 1% of volume changes a by 0.39%, b by 0.22% and c by 0.38%, and the angles too.", "The r²SCAN+U gap changes by −38 meV when squeezed and by +31 meV when stretched, so dE/d ln V is 1.73 eV and dE/dP is −40.3 meV per GPa.", "The least direct gap changes by −33 meV when squeezed and by +29 meV when stretched, so its dE/d ln V is 1.56 eV and its dE/dP is −36.2 meV per GPa.", "The integral of the spin density's size, which is 0.59 μB per atom, changes by −0.05% when squeezed and by +0.05% when stretched, so d ln m/d ln V is 0.02."]}, "run_times": {"this_property": ["r²SCAN+U relaxation in a fixed cell, 7 runs (100 atoms, 30 k-points, spin-polarised): from 2.2 min (2 steps) to 13 min (7 steps) on 16 vCPUs (Intel Xeon), summing to 47 min.", "r²SCAN+U single point with band energies, 3 runs (100 atoms, 30 k-points, bands at 17 k-points, spin-polarised): 2.9 to 3.9 min each on 16 vCPUs (Intel Xeon), summing to 10 min.", "Together these used 15 vCPU-hours."]}}